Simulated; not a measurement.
{"series": "Adatoms on one layer of pseudomorphic Cu on Mo(110)", "what_changes": "the adatom", "about": "These values are gathered from the members' own records, and the series may have further members that aren't given here. A pair of members is compared in the methods that have both. The methods disagree on it if two put it in opposite orders, each by more than any stated margin, and it's otherwise too close to tell if one is within that margin. Signs are counted likewise. A percentage is null where the mean size is within the margin. Agreement between methods doesn't show that they're right.", "quantities": [{"quantity": "adsorption energy, in eV", "methods_and_checks": ["Plane-wave PAW in the DFT code. Sites and paths were searched on a learned potential that was corrected to each member's first method, and were converged in every semilocal one, while any hybrid's values are single points. An adsorption energy is from the clean slab and the free atom, and is negative where the atom binds. Against 26 measured adsorption energies of metal atoms, nearly all on metals, r²SCAN+rVV10's median error is 26% (0.53 eV; always guessing the measured median gives 15%), and it binds too strongly in 21. That misses our mark of 10%."], "members": [{"member": "Co", "note": "Its own record lists a doubt, and the adatom is only metastable on the surface. A rearranged structure has an adsorption energy of -4.06 eV in r²SCAN+rVV10.", "r²SCAN+rVV10": -3.753, "RPBE": -2.911}, {"member": "Cu", "note": "Its own record lists a doubt.", "r²SCAN+rVV10": -3.546, "PBEsol": -3.473, "RPBE": -2.485}], "agreement": {"margin": 0.02, "all methods": {"on_each_member's_sign": {"agree": 2, "disagree": 0}, "on_each_pair's_order": {"agree": 1, "disagree": 0}}, "RPBE against r²SCAN+rVV10": {"on_each_member's_sign": {"agree": 2, "disagree": 0}, "on_each_pair's_order": {"agree": 1, "disagree": 0}, "mean_difference": 0.952, "mean_absolute_difference_as_percent_of_the_mean_size": 26.1, "mean_absolute_difference_in_changes_between_members_as_percent_of_their_mean_size": 105.8}}}]}